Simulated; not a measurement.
{"formula": "KAmO2(CO3)", "space_group": "P6_3/mmc", "property": "relaxed structure and formation energy", "method": {"name": "r²SCAN", "program": "dft", "known_error": "On compounds of Pa to Cm in our tests, with or without rVV10, it missed over 50 measured formation enthalpies by 0.07 to 0.08 eV per atom and 147 volumes by 2.2% on average."}, "notes": ["DFT took every step of the relaxation. No distortion of lower symmetry was looked for, except any that an order of spins or orbitals brings, so the crystal may be unstable against one.", "The values with spin–orbit coupling rest on a further run, with no atom moved and the spins started along c. All the others leave it out. With Pa to Cm we haven't tested the coupling's effect on the formation energy against measurement, and it can differ much between functionals and between programs.", "The hull is built from a list of measured and predicted phases of these elements, in the same method. Most of those were relaxed by a learned potential and then loosely by DFT, which in a few left the potential's cell as it was.", "In our tests the cohesive energies of Th to Cm missed by up to 1 eV per atom.", "The density takes Am's mass number as 243.", "A label such as O1 counts that element's sites, in the structure's order.", "Our list of phases has no other structure of this formula, so none was compared.", "Nearly all the compounds of Am from which the hull is built are copies of like elements' compounds, so a missing competing phase is likelier than usual.", "A partly filled 5f shell has several states in r²SCAN, and a calculation can end in one that is up to 0.1 eV per atom above the lowest, with another gap and another ranking of the magnetic orders. In our tests against measurement, r²SCAN bound trivalent americium too weakly, by about 0.8 eV for each Am atom, and tetravalent by 0.4. So it can make americium divalent where it really isn't.", "The moments on americium are the spins alone, without the orbital moment, which opposes the spin and is usually as large or larger. The real moments on americium, and their order, may be quite different, or they may vanish.", "Americium has no stable isotope, so this crystal is radioactive.", "Its two gaps alone don't show whether spin–orbit coupling has inverted the bands.", "r²SCAN can choose the wrong magnetic order, or give one to a crystal that really has none."], "caution": "Some of these results are doubtful; see the notes after them.", "structure": {"cell": {"a": 5.13, "c": 9.795}, "sites": [["K", "2a", 0, 0, 0], ["Am", "2c", "1/3", "2/3", 0.25], ["C", "2d", "1/3", "2/3", 0.75], ["O", "4f", "1/3", "2/3", 0.0666], ["O", "6h", 0.8113, 0.6226, 0.25]], "relaxed_in": "r²SCAN", "before_relaxation": {"source": "a guess, made by putting other elements into another crystal's structure, with its cell estimated from like compounds, by learned potentials and a fit to DFT's volumes", "space_group": "P6_3/mmc", "cell": {"a": 5.006, "c": 10.354}, "sites": [["K", "2a", 0, 0, 0], ["Am", "2c", "1/3", "2/3", 0.25], ["C", "2d", "1/3", "2/3", 0.75], ["O", "4f", "1/3", "2/3", 0.0755], ["O", "6h", 0.814, 0.628, 0.25]]}}, "values": {"formation_energy_eV_per_atom": -2.168, "energy_above_hull_meV_per_atom": 20, "cohesive_energy_eV_per_atom": 5.29, "band_gap_eV": 0.25, "gap_is_direct": false, "least_direct_gap_eV": 0.42, "density_g_per_cm3": 5.57, "volume_Å3_per_atom": 13.95, "magnetic_order": "antiferromagnetic", "kind_of_order_is_decided_in_this_method": false, "net_moment_μB_per_formula_unit": 0.0, "formation_energy_with_spin_orbit_eV_per_atom": -2.208, "band_gap_with_spin_orbit_eV": 0.26, "dimensions_of_bonding": 3, "is_polar": false, "nearest_neighbours_Å": {"C–O": 1.29, "Am–O": 1.8, "K–O": 2.97}, "neighbours": {"K": "12 O (6 at 2.97 and 6 at 3.03 Å) [KO₁₂ icosahedron]", "Am": "8 O (2 at 1.80 and 6 at 2.57 Å, the nearest two 180° apart) [distorted AmO₈ hexagonal bipyramid]", "C": "3 O at 1.29 Å", "O1": "1 Am at 1.80 Å and 3 K at 3.03 Å", "O2": "1 C at 1.29 Å, 2 Am at 2.57 Å and 2 K at 2.97 Å"}, "shortest_distances_of_other_pairs_Å": {"K–Am": 3.84}, "lowest_mixture_of_other_formulas": [{"formula": "K4AmO2(CO3)3", "space_group": "C2/c", "share_of_atoms": 0.594, "formation_energy_eV_per_atom": -2.0, "structure_is_by_analogy": true}, {"formula": "AmO2", "space_group": "Fm-3m", "share_of_atoms": 0.234, "formation_energy_eV_per_atom": -3.092}, {"formula": "Am(CO3)2", "space_group": "C2/c", "share_of_atoms": 0.141, "formation_energy_eV_per_atom": -1.948, "structure_is_by_analogy": true}, {"formula": "O2", "space_group": "C2/m", "share_of_atoms": 0.031, "formation_energy_eV_per_atom": -0.028, "structure_is_from": "the Materials Project"}], "energy_above_that_mixture_meV_per_atom": 20}, "notes_on_the_results": {"notes": ["Through its 8 O, Am shares edges with 3 C, and corners with 6 Am. Through its 3 O, C shares edges with 3 Am. That count leaves out K.", "The formation energy is relative to bcc K, distorted double hcp Am (antiferromagnetic in r²SCAN, unlike the real metal), graphite and O₂ molecules.", "The relaxed crystal is itself among the listed phases, one built by analogy with a form of KPuCO₅.", "The magnetic order is undecided, since the lowest states are too close to rank with confidence.", "The gap depends on the order: in r²SCAN and on the same k-points, another state, with a net moment of 4.0 μB per formula unit, has a gap that is 0.13 eV narrower.", "A distortion to a lower symmetry strains the crystal by up to 0.8% and shifts atoms by up to 0.02 Å, which is averaged out in the structure that is given. Before that averaging, Am has 8 O (2 at 1.80 and 6 at 2.56 to 2.59 Å).", "The band gap is indirect, from A to M. The least direct gap lies at Γ. r²SCAN puts the filled 5f levels of americium too high and the empty ones too low, so the real gap may be much wider than r²SCAN's, as it was by 1.5 to 2 eV in our tests of three dioxides."]}, "run_times": {"relaxation_and_ground_state": ["r²SCAN single point, 4 runs (16 atoms, spin-polarised): from 32 s (75 k-points) to 80 s (196 k-points, light settings) on 4 vCPUs (Intel Xeon), summing to 3.8 min.", "r²SCAN single point, 17 runs (spin-polarised): from 22 s (16 atoms, 75 k-points) to 4.1 min (32 atoms, 300 k-points) on 16 vCPUs, summing to 25 min.", "r²SCAN relaxation, 4 runs (spin-polarised): from 2.2 min (32 atoms, 48 k-points, 8 steps) to 23 min (32 atoms, 300 k-points, 6 steps) on 16 vCPUs, summing to 42 min.", "r²SCAN single point with band energies, 3 runs (16 atoms, spin-polarised): from 45 s (64 k-points, bands at 11 k-points) to 2.9 min (180 k-points, bands at 148 k-points) on 16 vCPUs (Intel Xeon), summing to 4.9 min.", "r²SCAN+SOC single point with band energies, 2 runs (16 atoms, 64 k-points): 3.9 min (bands at 11 k-points) and 14 min (with a search for the band edges over many further k-points) on 16 vCPUs (Intel Xeon).", "Together these used 24 vCPU-hours."]}}